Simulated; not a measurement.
{"formula": "Ba2Co4Si5", "space_group": "Cmcm", "property": "orbital make-up of the electronic states", "method": {"name": "r²SCAN, with Löwdin's projections of the states", "program": "our DFT code", "known_error": "In our tests on 61 crystals, our DFT code and VASP agreed within 0.05 eV on a centre and 1 point on a share nine times in ten, but another choice of orbitals often changes a share by 10 to 60% of itself, and typically moves a centre by 0.1 eV, or by 0.3 for an early metal's d and 0.7 for a metal's p."}, "notes": ["Our DFT code projects the states on free atoms' orbitals, made orthogonal by Löwdin's method, and our own script averages over energy, so counts and shares are approximate.", "A shell's centre is the mean energy of the middle 80% of its filled states, over all its element's atoms, and its marks are the means around their 10% and 90% points. Its count includes its share of the bonds, so a formally empty shell has one too.", "Energies are from the valence-band top, and states are counted down to −12 eV, or −17 for Ba 5p and Si 3p. A shell may have gaps between its marks, so its centre is a mean and needn't be a level. Weight in a distant band can pull a mark far out, and the centre too.", "The shares of the highest filled and the lowest empty state are means over any states that are degenerate with them. Those within 0.3 eV can differ, since a flatter band nearby can outweigh that state.", "The rest of the states lies in shells that aren't named, such as most elements' outer s, or in no orbital, as between the atoms. Most metals' empty p shells aren't projected on, so their neighbours' counts and shares take in part of that weight.", "The empty d shell of Ba is projected on for the shares, and not for the counts.", "The d shell of Ba is wide enough to take in part of the neighbours' states, so its weight in the filled states can be too high.", "These states are calculated without spin–orbit coupling, which would split Ba 5p.", "The remaining notes are on the crystal's structure and ground state.", "r²SCAN puts the magnetic metals Cr, Fe and Co too low in energy beside many of their compounds, so one that has been made can seem unstable, most of all where that element is among its competing phases.", "In an intermetallic compound, boride, carbide or silicide of a transition metal, the gap in r²SCAN can be too wide as well as too narrow."], "structure": {"cell": {"a": 10.621, "b": 6.307, "c": 10.925}, "sites": [["Ba", "8e", 0.2033, 0, 0], ["Co", "8f", 0, 0.3137, 0.1397], ["Co", "8g", 0.117, 0.6437, 0.25], ["Si", "4c", 0, 0.975, 0.25], ["Si", "8f", 0, 0.3492, 0.573], ["Si", "8g", 0.1878, 0.2944, 0.25]], "relaxed_in": "r²SCAN", "starting_structure": "a guess, made by putting other elements into a known structure and scaling its cell"}, "values": {"filled_shells": {"Ba 5p": {"electrons_per_atom": 5.9, "centre_eV": -13.13, "lower_mark_eV": -14.2, "upper_mark_eV": -10.6}, "Co 3d": {"electrons_per_atom": 8.0, "centre_eV": -1.95, "lower_mark_eV": -3.9, "upper_mark_eV": -0.9}, "Si 3p": {"electrons_per_atom": 3.1, "centre_eV": -3.27, "lower_mark_eV": -7.8, "upper_mark_eV": -1.0}}, "shares_within_0.3_eV_of_the_valence_band_top_percent": {"Co 3d": 44, "Si 3p": 31, "Ba 5d": 14, "the rest": 11}, "shares_within_0.3_eV_of_the_conduction_band_bottom_percent": {"Co 3d": 67, "Si 3p": 22, "Ba 5d": 8, "the rest": 3}, "shares_of_the_highest_filled_state_percent": {"Si 3p": 37, "Co 3d": 31, "Ba 5d": 14, "the rest": 17}, "shares_of_the_lowest_empty_state_percent": {"Co 3d": 71, "Ba 5d": 16, "Si 3p": 13, "the rest": 1}}, "ground_state": {"method": "r²SCAN", "program": "our DFT code", "energy_above_hull_meV_per_atom": 79, "magnetic_order": "none"}, "notes_on_the_results": {"notes": ["The highest energy at which Ba 5p holds most of the states is −12.07 eV, and the next band begins 0.65 eV above that."]}, "run_times": {"this_property": ["Our DFT code, r²SCAN single point with density of states, 2 runs (22 atoms, 108 k-points, 500-point k-mesh for the density of states): 31 to 33 s each on 16 vCPUs (AMD EPYC).", "Of these, the runs added for the analysis of the shells (methods run: r²SCAN) used 8.3 vCPU-minutes.", "Of these, the runs added for the analysis of the band edges (methods run: r²SCAN) used 8.8 vCPU-minutes.", "A calculation may also rest on runs that weren't added for it."]}}